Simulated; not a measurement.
{"material": "amorphous Hf₆₉Al₁₈Ti₁₃ oxide", "nominal_atomic_percent": {"Al": 6.19, "Hf": 23.71, "O": 65.64, "Ti": 4.47}, "how_its_cells_were_made": "The learned potential PET-MAD-S 1.6 cooled 6 melts of about 100 atoms (starting temperature 4200 to 4500 K) at 93 to 99 K/ps, with its pressure corrected to DFT's, to 45% of their starting temperature, and then to 300 K in a few ps. VASP, in r²SCAN+rVV10 without spin, then relaxed each glass's atoms and volume at 0 K. Springs kept the hot anions from pairing. So fast a quench leaves more disorder than a real glass has, and the composition may really crystallise or unmix.", "cell": "Number 1 of 6. One cell's values scatter about the glass's.", "atoms_in_the_cell": {"Al": 6, "Hf": 24, "O": 67, "Ti": 5}, "structure": {"method": "A learned potential's quench, last relaxed in r²SCAN+rVV10 by our DFT code.", "cubic_cell_side_angstrom": 10.604, "positions_angstrom": {"Al": [[6.42, 8.14, 3.24], [4.9, 1.52, 2.52], [9.39, 0.5, 6.26], [9.65, 2.12, 1.67], [3.95, 3.68, 0.77], [1.38, 10.13, 7.9]], "Hf": [[9.07, 8.01, 1.38], [6.48, 0.78, 8.33], [3.12, 4.21, 3.97], [4.06, 6.33, 6.77], [7.11, 3.11, 0.57], [3.83, 2.97, 7.27], [8.24, 3.19, 7.12], [6.64, 8.36, 6.99], [0.41, 2.72, 4.44], [4.15, 10.09, 5.62], [4.41, 8.24, 10.02], [0.95, 2.76, 9.82], [9.43, 5.21, 9.94], [0.84, 9.94, 0.27], [0.62, 4.64, 7.08], [3.72, 0.75, 10.32], [6.27, 5.41, 8.91], [0.56, 10.03, 3.97], [5.78, 5.81, 1.66], [8.0, 0.43, 3.47], [5.96, 2.49, 5.05], [1.47, 6.18, 1.4], [9.42, 7.68, 5.16], [9.34, 8.65, 8.75]], "O": [[0.96, 8.71, 8.96], [1.28, 5.39, 3.29], [2.27, 5.76, 7.53], [3.91, 0.33, 1.8], [1.38, 10.04, 2.14], [0.83, 8.47, 5.25], [9.85, 3.56, 5.97], [10.28, 10.12, 7.49], [2.0, 2.7, 3.28], [9.09, 9.85, 4.98], [6.03, 10.31, 6.59], [2.78, 2.63, 0.11], [8.77, 7.21, 10.04], [9.45, 9.61, 0.07], [0.92, 4.67, 0.02], [4.58, 4.72, 8.12], [10.1, 3.59, 8.58], [5.56, 6.26, 3.69], [7.22, 4.1, 5.38], [5.17, 2.26, 0.93], [4.87, 9.02, 3.59], [2.8, 6.67, 10.46], [6.21, 2.53, 7.06], [1.76, 0.61, 9.33], [5.2, 4.62, 0.01], [7.58, 9.32, 2.5], [7.56, 9.55, 8.47], [5.94, 7.38, 8.87], [9.99, 0.96, 3.07], [3.6, 4.94, 1.97], [5.24, 10.11, 9.7], [0.18, 1.39, 0.52], [7.11, 2.42, 9.38], [0.06, 6.2, 8.53], [2.94, 9.42, 0.18], [9.76, 3.48, 2.99], [10.04, 8.22, 3.21], [4.48, 1.65, 8.65], [4.71, 3.01, 3.41], [0.37, 0.98, 5.44], [8.48, 1.27, 7.58], [7.9, 1.62, 1.77], [7.4, 5.19, 0.06], [8.02, 1.64, 5.14], [8.63, 5.9, 4.3], [0.55, 7.84, 0.76], [3.39, 7.73, 8.29], [5.12, 7.63, 1.18], [7.46, 6.9, 2.15], [2.78, 10.12, 6.95], [8.05, 4.92, 8.2], [6.01, 0.87, 3.7], [7.06, 4.26, 2.44], [9.8, 5.93, 1.49], [4.47, 4.22, 5.63], [8.65, 7.72, 7.04], [2.37, 7.64, 2.75], [1.8, 3.79, 5.56], [3.08, 6.25, 5.01], [2.67, 10.08, 4.18], [9.16, 3.45, 0.51], [1.97, 3.13, 8.05], [0.21, 6.17, 5.64], [6.22, 6.21, 6.7], [7.21, 7.88, 4.91], [4.2, 1.58, 5.75], [4.72, 8.18, 6.21]], "Ti": [[3.29, 9.29, 2.61], [8.75, 4.99, 2.7], [1.81, 6.94, 8.94], [1.54, 6.88, 4.41], [6.78, 5.81, 4.98]]}}, "density": {"method": "The volume that VASP's r²SCAN+rVV10 gave after the learned potential's quench.", "known_error": "It was 4% from the measured density (root mean square) in 45 oxide glasses and dense films.", "g_per_cm3": 8.02}, "thermal_conductivity": {"method": "Calculated by the harmonic theory of Allen and Feldman, in r²SCAN+rVV10 without spin, by our plane-wave PAW DFT code. That relaxed the cell's atoms again at its volume, to 0.003 eV/Å, and found its force constants by perturbation theory, at 500 eV and Γ. They were interpolated to 4×4×4 wavevectors, with the long-ranged forces of the Born charges. A mode's diffusivity sums its couplings to the others by the heat flux, and we gave that sum's delta function a Gaussian's standard deviation of 1.2 meV, which is four spacings of the lower half of the modes. The modes have Bose–Einstein statistics, and the structure is frozen at every temperature. Anharmonicity, the long free paths of sound waves, any electrons' heat and a film's interfaces are left out.", "known_error": "It usually reads low, and it failed its check on films. For about 55 bulk oxide glasses at room temperature, it gave a median 0.8 of the measured value, and 0.65 to 1.1 for eight in ten. About a quarter of those were measured as diffusivities, which we multiplied by our own heat capacities. For 19 oxide and nitride films the median was 0.8 too, but that range was 0.5 to 1.6, and it predicted the changes between one laboratory's films no better than assuming none. In–Zn and In–Ga–Zn oxides read 0.45 to 0.75, and no oxide of Hf or Zr could be checked. Other temperatures are nearly unchecked, and the cold values can be much lower still, as Si₃N₄'s was at 100 K.", "at_300_k_w_per_m_k": 0.89, "along_x_y_and_z_at_300_k_w_per_m_k": [0.903, 0.898, 0.868], "by_temperature_w_per_m_k": {"100 K": 0.402, "150 K": 0.576, "200 K": 0.713, "250 K": 0.815, "300 K": 0.89, "400 K": 0.984, "500 K": 1.04, "600 K": 1.07}}, "dielectric_response": {"method": "Perturbation theory in r²SCAN+rVV10 by our DFT code, on a shifted 2×2×2 mesh, with the ions' part from the harmonic modes at Γ. One soft mode can dominate that part in a cell.", "known_error": "These weren't themselves checked against measurements. In 356 oxide cells both constants were a median 2% above those of a method in VASP, whose static constant erred by about 25% against measured oxides. That one was 1.6 to 1.8 times too high for five of nine films with much La or Zr, and only 0.4 to 0.6 of the four highest measured constants, those of Nb₂O₅, SrTa₂O₆, LaLuO₃ and a bismuth borate.", "electronic_dielectric_constant": 4.35, "static_dielectric_constant": 18.0, "mean_born_charges_e": {"Al": 3.06, "Hf": 4.99, "O": -2.4, "Ti": 4.56}}, "run_times": ["r²SCAN+rVV10 relaxation, perturbation theory with a field and Allen–Feldman sums in our DFT code (102 atoms): 854 s on 16 vCPUs (AMD EPYC)."]}